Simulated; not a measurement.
{"formula": "AsPoBr", "space_group": "P3m1", "property": "one free layer's structure and bands, and the energy to peel it off the crystal", "method": {"name": "r²SCAN+rVV10", "program": "dft", "known_error": "In our tests its exfoliation energies lay within the wide scatter of measurements for three crystals and 35% under the one measurement for a fourth, the gaps of 11 monolayers were on average a fifth narrower than tunnelling spectra give on a substrate (which itself narrows them), and the ionisation energies of three dichalcogenides were within 0.15 eV of the usual values on a substrate, so that with the narrow gaps their affinities came out 0.4 to 0.6 eV too large, while wide-gap BN's ionisation energy was 1.5 eV too small."}, "notes": ["A layer's two faces differ, and the crystal's layers all point one way, so the free layer's energy includes that of the field across it, which the crystal lacks.", "The layer is polar, so its ionisation energies and affinities are for its lower face and then its upper one, by the heights in its structure.", "The layer's values leave out spin–orbit coupling, which can narrow a gap by up to about 1 eV, and move its edges, where they have Po states.", "The layer was relaxed with about 14 Å of vacuum between its images, keeping its symmetry, and wasn't tested for distortions or unstable vibrations. Its cell is converged to about 0.3% by its stress, with any steps made between relaxations in fixed cells.", "The space group and the ground state are the bulk crystal's, as are the sizes of the errors in the later notes, though their warnings about the method hold for the layer too.", "The remaining notes are on the crystal's structure and ground state.", "Nearly all the compounds of Po from which the hull is built are copies of like elements' compounds, so a missing competing phase is likelier than usual.", "Without spin–orbit coupling, the gap in r²SCAN+rVV10 of a compound of Pb, Bi or Po can be far wider than the real one, as it is in PbTe and Bi₂Te₃.", "With spin–orbit coupling a gap in r²SCAN+rVV10 is usually too narrow, so it needn't be nearer the real one than the gap without."], "caution": "Some of these results are doubtful; see the notes after them.", "structure": {"free_layer": {"layer_group_in_its_standard_setting": "p3m1", "cell": {"a": 4.009, "b": 4.009, "gamma": 120.0}, "columns": ["element", "x", "y", "height_Å"], "atoms": [["As", 0.0, 0.0, 0.005], ["Po", 0.6667, 0.3333, 1.673], ["Br", 0.3333, 0.6667, -1.673]], "relaxed_in": "r²SCAN+rVV10"}, "bulk_crystal": {"cell": {"a": 4.038, "c": 6.196}, "sites": [["As", "1a", 0, 0, 0], ["Po", "1b", "1/3", "2/3", 0.2618], ["Br", "1c", "2/3", "1/3", 0.6943]], "relaxed_in": "r²SCAN+rVV10", "starting_structure": "a guess, made by putting other elements into another crystal's structure, with its cell estimated from like compounds, by learned potentials and a fit to DFT's volumes"}}, "values": {"exfoliation_energy_meV_per_Å2": 29.8, "exfoliation_energy_meV_per_atom": 140, "exfoliation_energy_without_relaxing_the_layer_meV_per_Å2": 37.4, "layer_band_gap_eV": 1.41, "layer_gap_is_direct": false, "layer_least_direct_gap_eV": 1.83, "layer_valence_top_at": "a point 0.3 of the way from Γ to K", "layer_conduction_bottom_at": "Γ", "layer_ionisation_energy_eV": [6.71, 4.95], "layer_electron_affinity_eV": [5.3, 3.53], "layer_step_in_vacuum_level_eV": 1.76, "layer_magnetic_order": "none", "layer_thickness_between_outermost_nuclei_Å": 3.35, "layer_strain_when_freed_percent": -0.7, "layer_spacing_in_the_crystal_Å": 6.2, "shortest_contact_between_layers_Å": 3.55}, "ground_state": {"method": "r²SCAN+rVV10", "program": "dft", "energy_above_hull_meV_per_atom": 4, "magnetic_order": "none"}, "notes_on_the_results": {"notes": ["Where the edges lie is less sure than the gap, since other valleys may come close.", "The layer's gap in HSE06 isn't given, since that is set up only for a layer with a gap of its own whose two faces' vacuum levels differ by under 0.5 eV.", "In the DFT code's r²SCAN+rVV10, with no dipole correction, the layer's gap is 1.00 eV with spin–orbit coupling and 1.42 eV without. Without the dipole correction, the field of the layer's images can move both these results, so neither can be set against the 1.41 eV that it has with that correction.", "The gap with spin–orbit coupling isn't given as a value, since its run lacks a dipole correction.", "The shortest contact between the crystal's layers is Po–Br, which may be partly a chemical bond, unlike those in the van der Waals crystals of our tests."]}, "run_times": {"this_property": ["r²SCAN+rVV10 single point, 8 runs (3 atoms): from 8 s to 21 s (both of those: 384 k-points) on 4 vCPUs, summing to 1.7 min.", "r²SCAN+rVV10 relaxation in a fixed cell, 3 runs (3 atoms, 64 k-points, cell with vacuum): from 20 s (3 steps) to 29 s (5 steps) on 4 vCPUs (AMD EPYC), summing to 72 s.", "r²SCAN+rVV10 single point with band energies, 4 runs (3 atoms, 36 k-points, cell with vacuum): from 12 s to 24 s (both of those: bands at 46 k-points) on 4 vCPUs, summing to 63 s.", "r²SCAN+rVV10+SOC single point with band energies (3 atoms, 36 k-points, bands at 12 k-points, cell with vacuum): 24 s on 4 vCPUs (AMD EPYC).", "r²SCAN+rVV10+SOC single point with band energies (3 atoms, 36 k-points, with a search for the band edges over many further k-points, cell with vacuum): 39 s on 16 vCPUs (Intel Xeon).", "Together these used 28 vCPU-minutes."]}}